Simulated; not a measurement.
{"formula": "SrHI3O9", "space_group": "P2_1/c", "property": "a U for most anions' p and metals' d shells, and the gap", "method": {"name": "ACBN0, starting from the crystal as relaxed in r²SCAN", "program": "Octopus 16.4; Quantum ESPRESSO 7.5", "run_in": "PBEsol+U by ACBN0", "as_run": ["Octopus calculated a U, less its J, for each shell below, from its own orbitals and occupations by ACBN0, self-consistently in PBEsol, without spin or spin–orbit coupling and with no atom moved."], "by_quantity": ["band gap: PBEsol with ACBN0's U's"], "in_general": "ACBN0 gives most anions' p shells and most metals' filled or filling d shells a U, from their Hartree–Fock energy, self-consistently in PBEsol without spin–orbit coupling. Its orbitals aren't orthogonalised, which can change gaps by 1 eV. A magnet starts from its ground state's order, and its orbitals' states aren't searched. On 67 crystals, four magnetic, our tests missed measured gaps by 0.5 eV on average, and by up to 2.4. Octopus calculates the U's and the bands, and Quantum ESPRESSO checks the gap with the same U's. Our own scripts read the gaps from them."}, "notes": ["Octopus calculated a U, less its J, for each shell below, from its own orbitals and occupations by ACBN0, self-consistently in PBEsol, without spin or spin–orbit coupling and with no atom moved.", "The band edges were sought on the k-mesh, and at the ground state's own edges and nearest valleys."], "values": {"band_gap_by_ACBN0_in_eV": 4.13, "mean_U_of_the_most_electronegative_anion's_p_shell_by_ACBN0_in_eV": 7.0}, "structure": {"cell": {"a": 7.085, "b": 16.1, "c": 7.385, "beta": 93.13}, "sites": [["Sr", "4e", 0.2401, 0.0437, 0.376], ["H", "4e", 0.0545, 0.63, 0.8138], ["I", "4e", 0.1515, 0.2307, 0.0324], ["I", "4e", 0.2667, 0.5256, 0.3772], ["I", "4e", 0.3814, 0.6859, 0.8641], ["O", "4e", 0.1147, 0.5144, 0.1736], ["O", "4e", 0.1401, 0.1849, 0.259], ["O", "4e", 0.1528, 0.1628, 0.6152], ["O", "4e", 0.1764, 0.0547, 0.0191], ["O", "4e", 0.1785, 0.6114, 0.769], ["O", "4e", 0.2198, 0.7455, 0.4695], ["O", "4e", 0.4094, 0.2213, 0.0129], ["O", "4e", 0.4459, 0.615, 0.0454], ["O", "4e", 0.478, 0.0245, 0.8011]], "relaxed_in": "r²SCAN", "starting_structure": "a calculated one from the Open Quantum Materials Database"}, "notes_on_the_results": {"notes": ["Hubbard U: I1 5p 0.47, I2 5p 0.45, I3 5p 0.45, O1 2p 6.84, O2 2p 6.87, O3 2p 7.18, O4 2p 6.98, O5 2p 6.85, O6 2p 7.36, O7 2p 7.00, O8 2p 7.20 and O9 2p 7.07 eV. No other shell gets one. A state counts towards a U by its share on that shell, so the U is smaller, often by half, where the shell's band mixes with another.", "Band gap: those U's give 4.13 eV (Quantum ESPRESSO, which checks it, gives 4.13 eV). It is indirect, and the least direct one is 4.16 eV. In plain PBEsol, on the same structure, the gap is 3.20 eV."]}, "run_times": {"this_calculation": ["Octopus, PBEsol ACBN0 self-consistent DFT+U ground state with a second run without U (56 atoms, 2×2×2 k-mesh, 42×44×96 real-space grid): 4.9 h on 32 vCPUs (Intel Xeon)."]}}